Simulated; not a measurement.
{"fragment": "SiH3Cl", "formula": "SiH3Cl", "face": "tetragonal MoSi₂(112)", "about": "Part of a network of reactions for the thermal atomic layer deposition of MoSi2 on itself. The slab was cut from the crystal at rev-vdW-DF2's lattice (a = 3.215, c = 7.867 Å), and is 8.3 Å thick, with its lowest 57% of atoms held and Si outermost. In rev-vdW-DF2 it had the lowest surface energy of 19 endings of 9 low-index faces that aren't polar, each in its smallest cell, at chemical potentials midway between those of the film's equilibria with its two neighbouring solids. In rev-vdW-DF2's tests of this slab with Cl, CO and an adatom, a finer k-mesh than the energies' moved an energy of adsorption by up to 0.02 eV (1.8%), a wider cell (where the site was the same) by 0.03 eV (2.3%), and more held layers by 0.09 eV (7.4%), where the percentages are of those energies' mean size. Its outer atoms shift off their symmetric places, in patterns that lie within 0.02 eV a cell of one another. The film is taken to be this form of the crystal, though it may grow in another, or be amorphous.", "method": "Plane-wave PAW DFT. rev-vdW-DF2 made the structures and vibrations, from starts that learned potentials proposed, and r²SCAN+rVV10, optB88-vdW and RPBE are single points on those structures. optB88-vdW is close kin to rev-vdW-DF2, so their agreement shows little, and RPBE has no dispersion, so it binds large fragments too weakly. A star marks what is adsorbed. Each fragment is alone in its cell on a clean face, where a film that grows is crowded and rough. Energies are electronic, with no zero-point energy unless they say so. The slab is Mo24Si60, with its lowest 48 atoms held, in a cell of 1.24 nm² by 25 Å, with a dipole correction. Its k-mesh is 2×2 shifted for structures and 3×3 for energies, which are extrapolated from a Gaussian smearing of 0.2 eV. Each energy had a search for lower electronic states. rev-vdW-DF2's also tested for a magnet, and the other methods have spin only where it found one. Free molecules and solids were relaxed in rev-vdW-DF2 too, in cells and meshes of their own, and each method has one cutoff for them and the slab. Atoms count as bonded within 1.22 times the sum of their covalent radii plus 0.1 Å, and hollows of different stacking aren't told apart. Wavenumbers are with the slab held still, so by the reduced mass the stretch of a bond to one of its atoms is too low, by up to about half where that atom is much the lighter.", "search": "The learned potential PET-MAD relaxed 40 starts, which were made by bringing the free molecule down onto the face, so a form that lies behind a barrier isn't among them. It then tried 16 changes to the lowest. Another learned potential relaxed 96 more starts. DFT relaxed 5 of the proposed structures.", "known_errors": ["Against 9 binding energies of H, O and small molecules on Ru, Rh and Ir, derived from measurements, the mean absolute error was 0.33 eV (29% of the mean size) in rev-vdW-DF2, 0.49 (43%) in r²SCAN+rVV10, 0.33 (29%) in optB88-vdW and 0.29 (25%) in RPBE. In rev-vdW-DF2, all of them were too strong. RPBE's error is mostly that of NH₃ and two alkanes, which it binds too weakly or not at all. In rev-vdW-DF2, 7 differences between them of over 0.2 eV (0.61 on average) were 25% off, and 100% had the right sign. So rev-vdW-DF2 missed our pass mark (0.2 eV and 25%, with differences under 50% off and 85% right in sign). Trends between faces are barely tested. No measured case had a halogen, a precursor or a large ligand, or was on Mo or a compound.", "A random 75 early fragments were searched again, about three times as hard and from another seed. In rev-vdW-DF2 that found a state over 0.1 eV lower (3% of a mean formation energy) in 6 of them, by at most 0.8 eV. The larger ones among them had had about 50 to 65 starts on PET-MAD, where later ones have 112."], "adsorption_energy_eV": {"reaction": "SiH3Cl(g) → SiH3Cl*", "rev-vdW-DF2": -0.34, "r²SCAN+rVV10": -0.35, "optB88-vdW": -0.4, "RPBE": 0.14, "range": "0.54 eV, 176% of their mean size (0.06 eV without RPBE)", "signs": "differ, but only by RPBE's"}, "formation_energy_eV": {"reaction": "SiH4(g) + HCl(g) → SiH3Cl* + H2(g)", "rev-vdW-DF2": -1.1, "r²SCAN+rVV10": -1.14, "optB88-vdW": -1.18, "RPBE": -0.54, "range": "0.64 eV, 65% of their mean size (0.08 eV without RPBE)", "signs": "agree"}, "desorption": {"about": "Whole, by detailed balance with an ideal gas, assuming that every collision sticks with no barrier, on 15 sites a nm². It may react sooner. The adsorbate's atoms vibrate harmonically on a rigid slab, with imaginary modes and those under 50 cm⁻¹ raised to that, which understates the entropy of what is loosely bound.", "°C": [200, 300, 400], "rev-vdW-DF2_zero_point_change_on_adsorbing_eV": 0.02, "free_energy_of_adsorption_at_10_Pa_eV": {"rev-vdW-DF2": [0.74, 0.95, 1.15], "r²SCAN+rVV10": [0.73, 0.94, 1.15], "optB88-vdW": [0.68, 0.89, 1.1]}, "log10_rate_constant_per_s": {"rev-vdW-DF2": [11.9, 12.3, 12.6], "r²SCAN+rVV10": [11.8, 12.2, 12.5], "optB88-vdW": [11.3, 11.8, 12.1], "range": [0.6, 0.5, 0.5]}, "unbound_at_this_structure_or_too_weakly_bound_for_a_rate_in": ["RPBE"]}, "in_rev-vdW-DF2": {"bonded": "no bond to the slab", "bonds_to_the_slab_Å": "none, and the nearest contact is 3.15 Å", "own_bonds_Å": {"Si1–H2": 1.49, "Si1–H3": 1.49, "Si1–H4": 1.49, "Si1–Cl5": 2.09}, "bader_charge_e": -0.02, "bader_charges_e": {"Si1": 2.67, "H2": -0.64, "H3": -0.65, "H4": -0.65, "Cl5": -0.75}, "work_function_eV": {"clean": 4.58, "with_it": 4.39}, "largest_move_of_a_slab_atom_Å": 0.07, "wavenumbers_cm-1": "20 32 41 49 76 151 496 625 628 893 901 916 2164 2189 2195", "structure_Å": "Si1 0.00 0.00 3.13; H2 -0.35 0.47 4.49; H3 -0.83 0.67 2.09; H4 1.45 0.17 2.86; Cl5 -0.43 -2.04 3.08"}, "run_times": ["a search for a fragment's poses with the learned potential PET-MAD (89 atoms): 198 s on 16 vCPUs (AMD EPYC).", "relaxations with a learned potential, and not DFT (89 atoms): 12 s on one shared H100.", "rev-vdW-DF2 relaxation of a slab, 6 runs (84 to 89 atoms): 23 to 251 s each on 16 vCPUs (AMD EPYC).", "rev-vdW-DF2 single point on a slab, with a search for lower electronic states, 3 runs (84 to 89 atoms): 16 to 244 s each on 16 vCPUs (AMD EPYC).", "r²SCAN+rVV10 single point on a slab, with a search for lower electronic states, 2 runs (84 to 89 atoms): 92 to 124 s each on 16 vCPUs (AMD EPYC).", "optB88-vdW single point on a slab, with a search for lower electronic states, 2 runs (84 to 89 atoms): 29 to 58 s each on 16 vCPUs (AMD EPYC).", "RPBE single point on a slab, with a search for lower electronic states, 2 runs (84 to 89 atoms): 37 to 41 s each on 16 vCPUs (AMD EPYC).", "rev-vdW-DF2 force constants of an adsorbate by finite differences in the DFT code (89 atoms): 376 s on 16 vCPUs (AMD EPYC)."]}